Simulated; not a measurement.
{"formula": "Ca3Ni4Cu4", "space_group": "I-43m", "property": "electric field gradients and quadrupole couplings", "method": {"name": "r²SCAN", "program": "our DFT code", "known_error": "In our tests on 74 crystals, 83 quadrupole couplings of various elements lay typically 10% from the measured ones, and within 25% four times in five, though small ones can be far off."}, "notes": ["The gradients are for atoms at rest. Vzz is the tensor's principal value of largest size. A coupling is the size of eQVzz/h, for the isotope's tabulated quadrupole moment Q (Stone, IAEA, INDC(NDS)-0833, 2021).", "The gradient at Ni is less sure than the known error says. In our repeats of gradients over 0.3 × 10²¹ V/m² that passed our other checks, our DFT code's and VASP's sizes differed by over a quarter at 17 of 48 sites of Ni and 12 of 44 of Ir, against 4% of all others."], "caution": "Some of these results are doubtful; see the notes after them.", "structure": {"cell": {"a": 7.199}, "sites": [["Ca", "6b", 0, 0.5, 0.5], ["Ni", "8c", 0.1174, 0.1174, 0.1174], ["Cu", "8c", 0.302, 0.302, 0.302]], "relaxed_in": "r²SCAN", "starting_structure": "a calculated one from the Alexandria database"}, "values": {"sites": {"Ca": {"Vzz_1e21_V_per_m2": -3.52, "asymmetry": 0.0, "isotope": "43Ca", "quadrupole_coupling_size_MHz": 3.47, "highest_NQR_line_MHz": 0.744}, "Ni": {"Vzz_1e21_V_per_m2": -1.12, "asymmetry": 0.0, "isotope": "61Ni", "quadrupole_coupling_size_MHz": 4.38, "highest_NQR_line_MHz": 2.19}, "Cu": {"Vzz_1e21_V_per_m2": -4.5, "asymmetry": 0.0, "Vzz_axis": "along ⟨111⟩ (towards a neighbouring Ni)", "isotope": "63Cu", "quadrupole_coupling_size_MHz": 24.0, "highest_NQR_line_MHz": 12.0}}}, "ground_state": {"method": "r²SCAN", "program": "our DFT code", "energy_above_hull_meV_per_atom": 61, "magnetic_order": "none"}, "notes_on_the_results": {"notes": ["Among the atoms of Cu, Vzz lies along 4 different directions.", "By Löwdin's projections, Cu's d orbitals hold 9.76 electrons, and dxy + dx²−y² − (dxz + dyz)/2 − dz² is +0.04, with z along the axis of Vzz. These counts move charge from anions to cations, so they compare only between sites with like neighbours, and to about 0.03 electron. A positive imbalance makes Vzz more positive, but uneven p orbitals, which aren't counted, often outweigh it.", "At Ca and Ni, a coarser mesh of k-points may change the gradient by up to a quarter, or by 0.04 × 10²¹ V/m² where it is small."]}, "run_times": {"this_property": ["Our DFT code, r²SCAN single point with electric field gradients, 2 runs (11 atoms): 35 s (8×8×8 k-mesh) and 50 s (10×10×10 k-mesh) on 4 vCPUs (Intel Xeon).", "Our DFT code, r²SCAN single point (11 atoms, 8×8×8 k-mesh): 72 s on 4 vCPUs (Intel Xeon).", "Together these used 10 vCPU-minutes."]}}